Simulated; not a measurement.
{"formula": "CsK(BF4)2", "space_group": "R-3m", "property": "refractive index and optical absorption", "method": {"name": "r²SCAN by independent particles, moved to HSE06's gap, without excitons, local fields, phonons or spin–orbit coupling", "program": "dft", "known_error": "In our tests on 54 crystals with direct gaps over 1.2 eV, it missed the refractive index measured below the gap by 3% on average, while Abbe numbers were about a quarter too high, and absorption near the edge was often only half the measured."}, "notes": ["The onsets rest on HSE06's gap, which is too narrow in such halides, and leave out excitons, which lower a real edge and so take back part of that error. In our tests on five, that gap lay from 1.5 eV under the measured edge of absorption to 0.3 above it.", "The remaining notes are on the crystal's structure and ground state.", "The gap of a halide in r²SCAN is typically 25 to 35% too narrow, by our tests."], "structure": {"cell": {"a": 5.577, "c": 20.766}, "sites": [["Cs", "3a", 0, 0, 0], ["K", "3b", 0, 0, 0.5], ["B", "6c", 0, 0, 0.2335], ["F", "6c", 0, 0, 0.1661], ["F", "18h", 0.1367, 0.8633, 0.2565]], "relaxed_in": "r²SCAN", "starting_structure": "a calculated one, made by putting other elements into a structure from the Materials Project or the Crystallography Open Database and relaxing it with the learned potential PET-OMat"}, "values": {"refractive_index_at_long_wavelengths": 1.37, "electronic_permittivity": 1.88, "refractive_index_at_589_nm": 1.38, "birefringence_at_long_wavelengths": 0.0, "birefringence_at_589_nm": 0.0, "abbe_number": 130, "onset_of_direct_absorption_at_1_per_μm_eV": 11.04, "onset_above_band_gap_eV": 0.66, "onset_of_direct_absorption_at_10_per_μm_eV": 11.5, "direct_absorption_at_589_nm_per_μm": 0, "efficiency_of_an_ideal_solar_cell_0.5_μm_thick_by_direct_absorption_percent": 0.0}, "ground_state": {"method": "r²SCAN", "program": "dft", "energy_above_hull_meV_per_atom": 1, "magnetic_order": "none"}, "notes_on_the_results": {"notes": ["Every transition is moved up by 1.35 eV, which makes the least direct gap 10.38 eV, as in HSE06. That is also its band gap.", "The transition across r²SCAN's least direct gap, at Γ, is weak: its Kane energy 2|p|²/m is 0.12 eV, as a mean over polarisations (0.17 across c and 0.00 along c). That is summed over the 2 transitions within about 0.03 eV of the lowest. The first transition at that point whose mean Kane energy is 1 eV or more lies 0.68 eV higher.", "Direct absorption that is under 1 per μm, but can still matter in a thick piece, begins at the least direct gap of 10.38 eV.", "Some polarisation reaches 1 per μm at 11.01 eV, and at 11.11 eV all of them do, a spread of 0.10 eV. By axis, it is first reached at 11.01 eV across c and 11.11 eV along c.", "Up to 17 eV, the mean ε₂, smoothed by 0.1 eV, has peaks of 1.4 at 13.8 eV, 3.2 at 15.8 eV and 2.5 at 16.4 eV."]}, "run_times": {"this_property": ["HSE06 single point with band energies (12 atoms, 36 k-points, bands at 2 k-points): 10 s on 16 vCPUs (AMD EPYC).", "r²SCAN single point with independent-particle optics (12 atoms, 108 k-points, 91 bands, k·p interpolation between the k-points): 61 s on 4 vCPUs (Intel Xeon).", "r²SCAN single point with independent-particle optics (12 atoms, 108 k-points, 1 k-point for the optics, 34 empty bands): 16 s on 4 vCPUs (Intel Xeon).", "Together these used 7.8 vCPU-minutes."]}}